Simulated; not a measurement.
{"material": "amorphous Ta₂O₅ on monolayer MoTe₂", "family": "amorphous insulators on monolayer channels", "design": {"channel": "MoTe2", "host": "Ta", "guest": null, "share": 0.1, "nitrogen": 0}, "what": "one periodic stack of amorphous Ta₂O₅ and monolayer MoTe₂, with two interfaces", "formula": "Mo12Ta38H8O99Te24", "method": "A stack is periodic, with one perfect trigonal prismatic sheet of 12 formula units between the two faces of a film of the insulator. The film was melted and quenched alone by the learned potential PET-MAD, with every mass set to 25 u, and four hydrogens on each face, which extra anions balance (two H₂O in an oxide). Restraints kept it within 21 Å, the anions apart, and each hydrogen on an anion near its face. That potential, with D3's dispersion, laid the sheet on the film and set the stack's height. Then r²SCAN+rVV10 relaxed its atoms for up to about eight steps at Γ, and r²SCAN at one other k-point lined up the sheet and the film's middle by the potentials at their atoms. The insulator's edges are medians over 6 cells of the glass alone, which PET-MAD quenched and r²SCAN relaxed. They are from PBE0 with 1/ε∞ of exact exchange, in one snapshot of PET-MAD's zero-point and 300 K vibrations. The sheet is cut from the 2H crystal, as r²SCAN+rVV10 relaxes that. Its edges are the free sheet's in HSE06, each moved as spin–orbit coupling moves r²SCAN's. The code is our DFT code, but for the crystal, the spin–orbit shifts and the glass's ε∞, which are VASP's.", "check_against_measurements": {"summary": "This method failed its check, against 20 barriers for holes by photoemission on MoS₂ and WS₂ of one or more layers. A change of insulator was 1.31 eV off (root mean square), where 0.5 was allowed and predicting no change gives 1.28. The values were 1.0 eV off, and the worst, one each of TiO₂ and ZnO, 2.5 eV. Three changes of channel on silica were 0.95 eV off, against 0.57. Six conduction edges by internal photoemission were from 0.4 eV too low to 1.4 eV too high. These figures are from before hydrogen was tethered to the anions in the melt. The channel's gap, which the barrier for electrons subtracts, is unchecked, as are the density, the permittivity and the bonds.", "properties": {}}, "caveats": ["The barriers rest on the dipoles of the film's faces, which the potential and the assumed amount of hydrogen set, and the standard errors leave that out. The potential feels no long-range field, and nothing keeps a film unpolarised. So a stack's barriers are for the film's middle, between faces whose own can differ by 2 eV. An insulator that is grown on a sheet may meet it quite differently, and its screening of the sheet's gap isn't included.", "A stack has a gap if r²SCAN gives it over 0.3 eV at its one k-point. The others are averaged in, and the mean is unsound if they are the majority.", "By our own rule, a cell is partly crystallised if its cations' strongest Bragg peak is over half a perfect crystal's. Glassy ones have 0.15 to 0.4 of it, and some lie between.", "The hybrid's gaps of these glasses can miss those of real films by about 2 eV either way. Silica's is 9.9 eV against a measured 8.9 (Afanas'ev and Stesmans, 2000).", "The quick quench leaves defects in some films, such as molecules of water, or silicon with under four anions."], "this_stack": {"electron_barrier_ev": 0.111, "hole_barrier_ev": 4.195, "r2scan_gap_at_one_k_point_ev": 0.828}, "mean_of_all_stacks": {"electron_barrier_ev": 0.472, "hole_barrier_ev": 3.834, "percent_with_a_gap": 100.0}, "partly_crystallised": false, "strongest_bragg_peak_of_the_cations": 0.248, "closest_pair_across_without_hydrogen": {"atoms": "Te–O", "angstrom": 3.09}, "hydrogens_on_no_anion": 0, "quench_ps": 14.1, "structure_from_learned_potential": {"lattice_angstrom": [[12.271, 0.0, 0.0], [-6.135, 10.627, 0.0], [0.0, 0.0, 26.809]], "sites_fractional": [["Mo", 0.1515, 0.6435, 0.0619], ["Te", 0.8187, 0.3108, 0.9948], ["Te", 0.8175, 0.3117, 0.1288], ["Mo", 0.3187, 0.9774, 0.0632], ["Te", 0.9847, 0.6442, 0.9951], ["Te", 0.9845, 0.6424, 0.1295], ["Mo", 0.1501, 0.1429, 0.0646], ["Te", 0.8213, 0.8137, 0.9939], ["Te", 0.8163, 0.8096, 0.1287], ["Mo", 0.3172, 0.4762, 0.0611], ["Te", 0.9867, 0.1458, 0.9966], ["Te", 0.9825, 0.1444, 0.1301], ["Mo", 0.4855, 0.8118, 0.0606], ["Te", 0.1508, 0.4768, 0.9943], ["Te", 0.1536, 0.4784, 0.1292], ["Mo", 0.4836, 0.3106, 0.0621], ["Te", 0.1506, 0.9766, 0.9976], ["Te", 0.1511, 0.9754, 0.1308], ["Mo", 0.6538, 0.645, 0.0596], ["Te", 0.3128, 0.3048, 0.9963], ["Te", 0.3192, 0.313, 0.1298], ["Mo", 0.818, 0.9776, 0.0621], ["Te", 0.4842, 0.6436, 0.9936], ["Te", 0.4882, 0.6449, 0.1255], ["Mo", 0.6511, 0.1446, 0.0618], ["Te", 0.3174, 0.8116, 0.9949], ["Te", 0.3192, 0.809, 0.1291], ["Mo", 0.8177, 0.4778, 0.0616], ["Te", 0.4831, 0.1433, 0.9952], ["Te", 0.4855, 0.1456, 0.1296], ["Mo", 0.9839, 0.8095, 0.0631], ["Te", 0.6499, 0.4751, 0.9937], ["Te", 0.6514, 0.4792, 0.128], ["Mo", 0.9856, 0.3124, 0.0626], ["Te", 0.6531, 0.9789, 0.9941], ["Te", 0.6504, 0.9772, 0.1284], ["Ta", 0.1649, 0.6858, 0.3082], ["O", 0.5566, 0.3452, 0.4839], ["O", 0.075, 0.1253, 0.795], ["O", 0.3936, 0.2487, 0.4059], ["O", 0.8849, 0.8826, 0.4697], ["O", 0.7355, 0.4246, 0.3613], ["O", 0.6623, 0.845, 0.6898], ["O", 0.737, 0.7251, 0.7474], ["Ta", 0.867, 0.6514, 0.7168], ["Ta", 0.855, 0.724, 0.5066], ["O", 0.4457, 0.3382, 0.6698], ["Ta", 0.4653, 0.7658, 0.3681], ["Ta", 0.942, 0.2528, 0.4992], ["O", 0.0712, 0.0136, 0.7008], ["Ta", 0.9983, 0.5732, 0.4913], ["Ta", 0.7865, 0.0184, 0.6715], ["O", 0.1089, 0.7587, 0.3726], ["O", 0.2622, 0.6547, 0.8008], ["Ta", 0.5439, 0.6768, 0.5242], ["O", 0.3336, 0.633, 0.4037], ["O", 0.8948, 0.7429, 0.6581], ["O", 0.0767, 0.3026, 0.5493], ["O", 0.4567, 0.5806, 0.5778], ["Ta", 0.9526, 0.232, 0.3815], ["O", 0.3281, 0.773, 0.3297], ["Ta", 0.1644, 0.8806, 0.4252], ["O", 0.1428, 0.5363, 0.7265], ["O", 0.0282, 0.7781, 0.7395], ["O", 0.1765, 0.6113, 0.2485], ["O", 0.2717, 0.7277, 0.6573], ["O", 0.058, 0.3621, 0.4306], ["O", 0.1668, 0.9031, 0.6505], ["O", 0.5079, 0.9538, 0.4915], ["O", 0.0181, 0.2905, 0.7629], ["O", 0.1649, 0.9769, 0.7992], ["O", 0.8405, 0.6301, 0.7974], ["O", 0.6132, 0.1673, 0.5482], ["O", 0.4726, 0.4976, 0.7521], ["Ta", 0.4607, 0.024, 0.4311], ["Ta", 0.4557, 0.4402, 0.6128], ["Ta", 0.4609, 0.556, 0.2852], ["O", 0.7084, 0.6904, 0.5389], ["O", 0.1081, 0.0761, 0.5875], ["O", 0.9326, 0.3986, 0.51], ["Ta", 0.1792, 0.9405, 0.7342], ["O", 0.3222, 0.996, 0.3915], ["O", 0.1085, 0.3089, 0.3467], ["O", 0.9558, 0.6038, 0.3113], ["O", 0.9651, 0.8345, 0.5615], ["O", 0.2872, 0.3947, 0.4306], ["O", 0.2822, 0.3345, 0.5996], ["O", 0.0315, 0.7504, 0.4692], ["Ta", 0.0578, 0.0213, 0.8457], ["O", 0.3351, 0.4869, 0.3317], ["O", 0.9522, 0.062, 0.8836], ["O", 0.3177, 0.2644, 0.5099], ["O", 0.5033, 0.2724, 0.3073], ["O", 0.9255, 0.8432, 0.846], ["Ta", 0.4321, 0.4629, 0.8418], ["O", 0.556, 0.4642, 0.3964], ["O", 0.8749, 0.3054, 0.3432], ["Ta", 0.1403, 0.4657, 0.7947], ["O", 0.4079, 0.1575, 0.6004], ["O", 0.5198, 0.9275, 0.393], ["Ta", 0.0017, 0.9075, 0.6237], ["O", 0.3955, 0.6104, 0.2289], ["O", 0.9672, 0.1671, 0.6665], ["O", 0.1653, 0.6386, 0.5073], ["O", 0.8344, 0.7194, 0.351], ["O", 0.1532, 0.0113, 0.4616], ["Ta", 0.0532, 0.1533, 0.7223], ["O", 0.7245, 0.1068, 0.7131], ["Ta", 0.9048, 0.472, 0.3584], ["O", 0.046, 0.1516, 0.4837], ["O", 0.4112, 0.0951, 0.489], ["O", 0.1053, 0.5334, 0.3525], ["Ta", 0.8331, 0.1814, 0.7698], ["Ta", 0.2147, 0.4578, 0.3864], ["O", 0.7807, 0.1012, 0.8281], ["O", 0.2224, 0.8255, 0.5637], ["O", 0.8723, 0.9414, 0.6338], ["Ta", 0.1713, 0.221, 0.5502], ["Ta", 0.7188, 0.369, 0.7166], ["Ta", 0.5003, 0.221, 0.5356], ["O", 0.8451, 0.181, 0.4393], ["O", 0.6488, 0.2722, 0.6581], ["O", 0.6029, 0.7378, 0.3975], ["O", 0.4027, 0.6992, 0.5078], ["Ta", 0.3349, 0.8028, 0.5184], ["O", 0.7839, 0.31, 0.767], ["Ta", 0.677, 0.6397, 0.3856], ["O", 0.9454, 0.0725, 0.3838], ["O", 0.9421, 0.5218, 0.4246], ["Ta", 0.4662, 0.1711, 0.6672], ["O", 0.4016, 0.3064, 0.8142], ["O", 0.6365, 0.8613, 0.5351], ["O", 0.431, 0.6938, 0.7255], ["O", 0.5148, 0.7377, 0.3063], ["O", 0.6118, 0.593, 0.3161], ["Ta", 0.6317, 0.0089, 0.5513], ["O", 0.5769, 0.1768, 0.4017], ["O", 0.6912, 0.5071, 0.7203], ["O", 0.2761, 0.4524, 0.8275], ["O", 0.8801, 0.5891, 0.531], ["O", 0.5439, 0.393, 0.5745], ["O", 0.8064, 0.126, 0.5333], ["O", 0.8734, 0.0433, 0.7432], ["O", 0.2909, 0.8483, 0.457], ["O", 0.274, 0.855, 0.7386], ["O", 0.5069, 0.5522, 0.4764], ["Ta", 0.9989, 0.7993, 0.326], ["O", 0.3224, 0.1153, 0.7146], ["O", 0.8899, 0.5153, 0.7014], ["Ta", 0.2785, 0.6991, 0.7339], ["O", 0.6881, 0.0257, 0.6186], ["Ta", 0.3004, 0.8715, 0.627], ["O", 0.0308, 0.4599, 0.8369], ["O", 0.2339, 0.2813, 0.7265], ["O", 0.7161, 0.8646, 0.826], ["O", 0.1318, 0.8105, 0.2808], ["Ta", 0.4257, 0.3728, 0.4544], ["O", 0.6079, 0.6073, 0.8417], ["O", 0.4439, 0.8942, 0.5794], ["Ta", 0.5515, 0.305, 0.3693], ["Ta", 0.3999, 0.3213, 0.7419], ["O", 0.5572, 0.5874, 0.6579], ["Ta", 0.5743, 0.6788, 0.7129], ["O", 0.4393, 0.0082, 0.6644], ["O", 0.9754, 0.8974, 0.2771], ["O", 0.1992, 0.0993, 0.8894], ["O", 0.0531, 0.9257, 0.3801], ["O", 0.4259, 0.4375, 0.9061], ["O", 0.4454, 0.4181, 0.2477], ["Ta", 0.0099, 0.0162, 0.4378], ["Ta", 0.7603, 0.7426, 0.8181], ["O", 0.5382, 0.271, 0.7379], ["O", 0.7671, 0.6458, 0.4452], ["H", 0.4262, 0.6996, 0.2305], ["H", 0.0374, 0.9359, 0.2511], ["H", 0.4659, 0.3567, 0.2625], ["H", 0.2396, 0.5889, 0.2392], ["H", 0.9186, 0.6532, 0.8143], ["H", 0.893, 0.0872, 0.8712], ["H", 0.2825, 0.1399, 0.875], ["H", 0.7355, 0.9552, 0.8266]]}, "structure_after_r2scan": {"lattice_angstrom": [[12.271, 0.0, 0.0], [-6.135, 10.627, 0.0], [0.0, 0.0, 26.809]], "sites_fractional": [["Mo", 0.1821, 0.5976, 0.066], ["Te", 0.8497, 0.2652, 0.9989], ["Te", 0.8489, 0.2664, 0.1334], ["Mo", 0.3479, 0.9336, 0.0663], ["Te", 0.0155, 0.5989, 0.9991], ["Te", 0.0146, 0.5982, 0.1327], ["Mo", 0.1827, 0.0972, 0.0674], ["Te", 0.8508, 0.7677, 0.9985], ["Te", 0.8492, 0.7652, 0.1331], ["Mo", 0.3479, 0.4311, 0.0659], ["Te", 0.0167, 0.0997, 0.0009], ["Te", 0.0149, 0.0989, 0.1335], ["Mo", 0.5175, 0.7681, 0.066], ["Te", 0.1824, 0.4319, 0.9985], ["Te", 0.1834, 0.4328, 0.1337], ["Mo", 0.5167, 0.2672, 0.0665], ["Te", 0.1826, 0.9328, 0.9991], ["Te", 0.1817, 0.9312, 0.1345], ["Mo", 0.6856, 0.5989, 0.0651], ["Te", 0.3477, 0.2626, 0.0], ["Te", 0.3494, 0.266, 0.1338], ["Mo", 0.8472, 0.9316, 0.0666], ["Te", 0.5165, 0.6001, 0.9994], ["Te", 0.5194, 0.5989, 0.1312], ["Mo", 0.6833, 0.0986, 0.0663], ["Te", 0.3489, 0.7664, 0.9993], ["Te", 0.3486, 0.7673, 0.1318], ["Mo", 0.8475, 0.4313, 0.0658], ["Te", 0.5161, 0.0998, 0.9995], ["Te", 0.5163, 0.1, 0.1332], ["Mo", 0.0167, 0.767, 0.0661], ["Te", 0.6821, 0.4313, 0.9981], ["Te", 0.6833, 0.4334, 0.1334], ["Mo", 0.0167, 0.268, 0.0667], ["Te", 0.6832, 0.9332, 0.9985], ["Te", 0.682, 0.9323, 0.134], ["Ta", 0.1578, 0.6958, 0.3055], ["O", 0.5503, 0.3553, 0.4827], ["O", 0.0676, 0.1333, 0.794], ["O", 0.3875, 0.2613, 0.4043], ["O", 0.8815, 0.8966, 0.4688], ["O", 0.7312, 0.4394, 0.3618], ["O", 0.6598, 0.8583, 0.6902], ["O", 0.7278, 0.7297, 0.7468], ["Ta", 0.8573, 0.6609, 0.7158], ["Ta", 0.8483, 0.7357, 0.5049], ["O", 0.44, 0.3501, 0.6679], ["Ta", 0.4589, 0.7778, 0.3665], ["Ta", 0.9368, 0.2643, 0.4984], ["O", 0.0617, 0.0219, 0.7006], ["Ta", 0.9914, 0.5847, 0.4907], ["Ta", 0.7825, 0.0295, 0.671], ["O", 0.1026, 0.7711, 0.3711], ["O", 0.254, 0.6673, 0.7981], ["Ta", 0.539, 0.6896, 0.5236], ["O", 0.3266, 0.6499, 0.406], ["O", 0.884, 0.7553, 0.6578], ["O", 0.0681, 0.3111, 0.5497], ["O", 0.455, 0.5983, 0.5785], ["Ta", 0.9515, 0.2475, 0.3799], ["O", 0.32, 0.7804, 0.3286], ["Ta", 0.1576, 0.891, 0.4236], ["O", 0.1354, 0.5472, 0.7238], ["O", 0.0206, 0.7843, 0.7367], ["O", 0.1693, 0.6184, 0.2477], ["O", 0.2617, 0.737, 0.6545], ["O", 0.0554, 0.3769, 0.4303], ["O", 0.1566, 0.9132, 0.6487], ["O", 0.4999, 0.9644, 0.4906], ["O", 0.0119, 0.3009, 0.7619], ["O", 0.1479, 0.9808, 0.7979], ["O", 0.8347, 0.6416, 0.7963], ["O", 0.6034, 0.1769, 0.5473], ["O", 0.4658, 0.5098, 0.7485], ["Ta", 0.4539, 0.0343, 0.43], ["Ta", 0.4512, 0.4541, 0.6117], ["Ta", 0.4555, 0.5742, 0.2829], ["O", 0.7038, 0.7046, 0.5384], ["O", 0.1037, 0.0885, 0.5874], ["O", 0.9276, 0.4102, 0.5092], ["Ta", 0.169, 0.9508, 0.7334], ["O", 0.3167, 0.0074, 0.3902], ["O", 0.1076, 0.3293, 0.3459], ["O", 0.9498, 0.6155, 0.3096], ["O", 0.9597, 0.8465, 0.5608], ["O", 0.2839, 0.4095, 0.4292], ["O", 0.2781, 0.3499, 0.598], ["O", 0.0264, 0.763, 0.4684], ["Ta", 0.0421, 0.0273, 0.8465], ["O", 0.3334, 0.5167, 0.3317], ["O", 0.9343, 0.0722, 0.8787], ["O", 0.3116, 0.2755, 0.5087], ["O", 0.5018, 0.2824, 0.3076], ["O", 0.9089, 0.8506, 0.8462], ["Ta", 0.4175, 0.4675, 0.8433], ["O", 0.5505, 0.4757, 0.3963], ["O", 0.8713, 0.3204, 0.3427], ["Ta", 0.1315, 0.4789, 0.7927], ["O", 0.3967, 0.1669, 0.5985], ["O", 0.5142, 0.9388, 0.3918], ["Ta", 0.9947, 0.9183, 0.6228], ["O", 0.3911, 0.6289, 0.2284], ["O", 0.9635, 0.1782, 0.6665], ["O", 0.1589, 0.6507, 0.506], ["O", 0.8299, 0.7275, 0.3514], ["O", 0.1497, 0.0251, 0.4592], ["Ta", 0.0494, 0.1663, 0.7229], ["O", 0.7243, 0.1287, 0.7088], ["Ta", 0.9007, 0.4864, 0.3575], ["O", 0.0423, 0.1647, 0.4829], ["O", 0.4024, 0.105, 0.4877], ["O", 0.0991, 0.5481, 0.3525], ["Ta", 0.8249, 0.1939, 0.7679], ["Ta", 0.2114, 0.4774, 0.3868], ["O", 0.7601, 0.1046, 0.8231], ["O", 0.2166, 0.8392, 0.562], ["O", 0.8671, 0.956, 0.6315], ["Ta", 0.1654, 0.2325, 0.5499], ["Ta", 0.7116, 0.3772, 0.7145], ["Ta", 0.4908, 0.231, 0.5342], ["O", 0.8435, 0.1938, 0.4379], ["O", 0.6379, 0.2833, 0.6551], ["O", 0.5948, 0.7468, 0.3979], ["O", 0.3959, 0.7099, 0.5081], ["Ta", 0.3284, 0.814, 0.5173], ["O", 0.7772, 0.3239, 0.7665], ["Ta", 0.6694, 0.6505, 0.3837], ["O", 0.9476, 0.09, 0.3818], ["O", 0.9372, 0.5352, 0.4241], ["Ta", 0.4571, 0.1812, 0.6655], ["O", 0.3954, 0.3182, 0.8117], ["O", 0.6306, 0.8746, 0.5331], ["O", 0.4235, 0.705, 0.7224], ["O", 0.5182, 0.7596, 0.3061], ["O", 0.6063, 0.6099, 0.3154], ["Ta", 0.6241, 0.02, 0.551], ["O", 0.5727, 0.1885, 0.4023], ["O", 0.6824, 0.5122, 0.7229], ["O", 0.2654, 0.4617, 0.8243], ["O", 0.8727, 0.6013, 0.5298], ["O", 0.5364, 0.4049, 0.5728], ["O", 0.7978, 0.139, 0.5317], ["O", 0.8646, 0.0546, 0.7417], ["O", 0.2846, 0.8597, 0.4554], ["O", 0.2664, 0.8665, 0.7358], ["O", 0.5, 0.5618, 0.4771], ["Ta", 0.9926, 0.8125, 0.324], ["O", 0.3134, 0.125, 0.7132], ["O", 0.8779, 0.5247, 0.6964], ["Ta", 0.2711, 0.7105, 0.7311], ["O", 0.681, 0.0335, 0.6175], ["Ta", 0.2921, 0.8831, 0.6259], ["O", 0.0181, 0.4724, 0.8325], ["O", 0.2284, 0.2922, 0.7246], ["O", 0.6965, 0.8639, 0.8206], ["O", 0.1248, 0.8218, 0.2799], ["Ta", 0.4187, 0.384, 0.4534], ["O", 0.5953, 0.6096, 0.8435], ["O", 0.4372, 0.9051, 0.5783], ["Ta", 0.5481, 0.3166, 0.3695], ["Ta", 0.3954, 0.3334, 0.7407], ["O", 0.5588, 0.6011, 0.6568], ["Ta", 0.5675, 0.6892, 0.712], ["O", 0.4323, 0.0191, 0.6625], ["O", 0.9608, 0.9062, 0.2769], ["O", 0.1687, 0.0849, 0.8947], ["O", 0.0466, 0.9367, 0.3791], ["O", 0.3912, 0.4219, 0.905], ["O", 0.4308, 0.4256, 0.253], ["Ta", 0.0064, 0.0298, 0.4364], ["Ta", 0.7463, 0.7448, 0.8184], ["O", 0.5292, 0.2771, 0.7352], ["O", 0.7602, 0.6579, 0.4448], ["H", 0.4275, 0.7171, 0.2206], ["H", 0.0113, 0.955, 0.249], ["H", 0.4541, 0.3639, 0.2645], ["H", 0.2346, 0.6027, 0.2345], ["H", 0.9128, 0.6667, 0.8136], ["H", 0.8699, 0.091, 0.8674], ["H", 0.2535, 0.1549, 0.898], ["H", 0.7156, 0.9537, 0.8205]]}, "definitions": "The barrier for holes is the channel's valence edge less the insulator's, and that for electrons is the insulator's conduction edge less the channel's. By our own rule, the glass's valence edge passes over one filled level for every 20 anions, which in oxides usually puts it 0.2 to 0.7 eV under the highest, and with nitrogen can put it further. Its conduction edge passes over up to as many empty levels that are spread over fewer than ten atoms.", "run_times": ["r²SCAN and HSE06 on the channel in our DFT code, 2 runs (3 to 12 atoms): 17 to 235 s each on 16 vCPUs (AMD EPYC, Intel Xeon).", "melt, quench and vibrations of the glass with PET-MAD, 6 runs (98 atoms): 900 to 1,981 s each on 4 vCPUs (AMD EPYC, Intel Xeon).", "r²SCAN relaxation of the glass in our DFT code, 6 runs (98 atoms): 135 to 507 s each on 16 vCPUs (AMD EPYC, Intel Xeon).", "levels of the glass in our DFT code, once with HSE06 and twice with dielectric-dependent PBE0, 6 runs (98 atoms): 205 to 414 s each on 16 vCPUs (AMD EPYC).", "melt and quench of the film with PET-MAD, 16 runs (145 atoms): 1,955 to 2,826 s each on 4 vCPUs (AMD EPYC).", "relaxation of the sheet on the film with PET-MAD and D3, 16 runs (181 atoms): 426 to 715 s each on 4 vCPUs (AMD EPYC).", "r²SCAN+rVV10 relaxation of the stack in our DFT code, 16 runs (181 atoms): 100 to 354 s each on 16 vCPUs (AMD EPYC, Intel Xeon)."]}